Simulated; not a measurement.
{"formula": "InPS4", "space_group": "C2/m", "property": "dielectric response", "method": {"name": "r²SCAN perturbation theory for the field, and r²SCAN+rVV10 finite displacements for the vibrations, at 0 K", "program": "dft", "known_error": "In our tests against measurements, in r²SCAN, electronic permittivities of main-group and closed-shell compounds were typically 4% too high (65 crystals), and static ones under 20 were 4% off (85, mostly measured at room temperature)."}, "notes": ["The indices and the reflectance, at normal incidence, hold well below the gap and above the vibrations, and the polarisability is by Clausius and Mossotti's relation. A single permittivity is a mean over directions, and the single index and the reflectance follow from the mean electronic permittivity. The principal indices are listed lowest first, and the birefringence is their spread.", "Tensors have x along a and y in the plane of a and b, and a Born tensor is that of the atom at its site's listed position, with a row for each direction of the field. An element's sites are numbered in the structure's order.", "The listed frequencies are harmonic, at Γ and transverse, with each degenerate set given once. Stability away from Γ wasn't calculated.", "The remaining notes are on the crystal's structure and ground state.", "The gap in r²SCAN+rVV10 is typically 20 to 30% too narrow, by our tests."], "caution": "The crystal's structure or ground state is in some doubt; see the notes after the results.", "structure": {"cell": {"a": 11.18, "b": 8.024, "c": 6.104, "beta": 93.38}, "sites": [["In", "4g", 0, 0.2462, 0], ["P", "4i", 0.2004, 0, 0.829], ["S", "4i", 0.1488, 0, 0.1489], ["S", "4i", 0.3855, 0, 0.7899], ["S", "8j", 0.1366, 0.2129, 0.6838]], "relaxed_in": "r²SCAN+rVV10", "starting_structure": "a calculated one from the Open Quantum Materials Database"}, "values": {"static_permittivity": 10.3, "electronic_permittivity": 5.67, "ionic_permittivity": 4.65, "refractive_index": 2.38, "principal_refractive_indices": [2.138, 2.441, 2.545], "birefringence": 0.407, "reflectance_below_the_gap": 0.167, "electronic_polarisability_Å3_per_formula_unit": 19.9, "static_permittivity_tensor": [[13.2, 0, 0.39], [0, 12.3, 0], [0.39, 0, 5.42]], "electronic_permittivity_tensor": [[6.46, 0, -0.18], [0, 5.96, 0], [-0.18, 0, 4.59]], "born_charges_e": [{"site": "In", "mean": 3.33, "tensor": [[3.95, 0, -0.04], [0, 4.05, 0], [-0.36, 0, 1.98]]}, {"site": "P", "mean": 2.7, "tensor": [[3.77, 0, -0.84], [0, 3.0, 0], [0.01, 0, 1.33]]}, {"site": "S1", "mean": -1.32, "tensor": [[-1.56, 0, 0.71], [0, -1.37, 0], [0.42, 0, -1.02]]}, {"site": "S2", "mean": -1.92, "tensor": [[-3.26, 0, -0.25], [0, -1.79, 0], [-0.28, 0, -0.71]]}, {"site": "S3", "mean": -1.4, "tensor": [[-1.45, 0.69, 0.21], [0.68, -1.95, 0.17], [0.1, 0.12, -0.8]]}], "infrared_active_frequencies_cm-1": [99, 107, 152, 164, 168, 196, 222, 248, 279, 296, 330, 411, 485, 550, 576], "permittivity_that_each_adds": [1.17, 1.14, 0.3, 0.26, 0.25, 0.07, 0.51, 0.0, 0.19, 0.02, 0.09, 0.05, 0.36, 0.05, 0.18], "other_optical_frequencies_cm-1": [35, 62, 88, 95, 111, 152, 158, 174, 206, 224, 266, 291, 299, 318, 417, 495, 544, 572], "highest_polar_longitudinal_frequency_cm-1": 604}, "measured": ["Measured on InPS4 (I-4): refractive index 2.4159 (at 643.8 nm, along c).", "Measured on InPS4 (I-4): refractive index 2.3963 (at 546 nm, in the basal plane).", "Measured on InPS4 (I-4): refractive index 2.4253 (at 508.6 nm, in the basal plane)."], "ground_state": {"method": "r²SCAN+rVV10", "program": "dft", "energy_above_hull_meV_per_atom": 13, "magnetic_order": "none"}, "notes_on_the_results": {"notes": ["Light that passes straight through the layers has indices of 2.441 and 2.541, which differ by 0.099.", "For a field straight across the layers the static permittivity is 5.42. Of the 4.65 that the ions add to the mean permittivity, 1.17 comes from the vibration at 99 cm⁻¹ (kinetic energy 60% S and 35% In), 1.14 from that at 107 cm⁻¹ (48% In, 38% S and 14% P) and 0.51 from that at 222 cm⁻¹ (80% S and 18% In). The polar vibrations' mean frequency, weighted by what each adds and taken over inverse squares, is 132 cm⁻¹.", "The lowest optical vibration's kinetic energy is 63% In and 37% S, and the highest one's 62% P and 38% S.", "The structure's symmetry forbids piezoelectricity.", "The remaining notes are on the crystal's structure and ground state.", "Another structure of this formula, a measured one (COD 2106498) in space group I-4, lies 12 meV per atom below the crystal."]}, "run_times": {"this_property": ["r²SCAN+rVV10 finite-difference Γ-point phonons with their ground state (12 atoms, 50 k-points): 1.8 min on 16 vCPUs (Intel Xeon).", "r²SCAN DFPT permittivity and Born charges with their ground state (12 atoms, 50 k-points, further k-points of its own for the field's response): 15 s on 16 vCPUs (Intel Xeon).", "Together these used 33 vCPU-minutes."]}}